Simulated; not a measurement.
{"formula": "CaMg30TiO32", "space_group": "P4/mmm", "property": "orbital make-up of the electronic states", "method": {"name": "r²SCAN+U (U = 1.4 eV on Ti), with Löwdin's projections of the states", "program": "our DFT code", "known_error": "In our tests on eleven compounds of Cr to Ni, VASP's U, which acts on other orbitals than our DFT code's, gave the d states 1 to 9 points more of the valence edge, in one made the lowest empty state another band's, and moved the d states' centre up by up to 0.4 eV and the anion's p down by up to 0.6 in the five where those were compared, while another choice of orbitals often changes a share by 10 to 60% of itself."}, "notes": ["Our DFT code projects the states on free atoms' orbitals, made orthogonal by Löwdin's method, and our own script averages over energy, so counts and shares are approximate.", "A shell's centre is the mean energy of the middle 80% of its filled states, over all its element's atoms, and its marks are the means around their 10% and 90% points. Its count includes its share of the bonds, so a formally empty shell has one too.", "What a shell has below the lowest energy that is counted, as in the 2s bands of N, O and F, is left out, so its count can be short.", "Energies are from the valence-band top, and states are counted down to −12 eV. A shell may have gaps between its marks, so its centre is a mean and needn't be a level. Weight in a distant band can pull a mark far out, and the centre too.", "The U lowers the filled states of the shell that it acts on and raises the empty ones, so these figures depend on its size.", "The shares of the highest filled and the lowest empty state are means over any states that are degenerate with them. Those within 0.3 eV can differ, since a flatter band nearby can outweigh that state.", "The empty d shell of Ca is projected on for the shares, and not for the counts.", "The d shell of Ca is wide enough to take in part of the neighbours' states, so its weight in the filled states can be too high.", "The remaining notes are on the crystal's structure and ground state.", "In our tests on oxides, the gap in r²SCAN with a U missed measured ones by 0.5 eV on average, and was about as often too wide as too narrow.", "r²SCAN+U can choose the wrong magnetic order, or give one to a crystal that really has none."], "caution": "Some of these results are doubtful; see the notes after them.", "values": {"filled_shells": {"Ti 3d": {"electrons_per_atom": 2.7, "centre_eV": -1.8, "lower_mark_eV": -7.1, "upper_mark_eV": 0.0}, "O 2p": {"electrons_per_atom": 5.5, "centre_eV": -5.78, "lower_mark_eV": -7.7, "upper_mark_eV": -4.5}}, "shares_within_0.3_eV_of_the_valence_band_top_percent": {"Ti 3d": 86, "O 2p": 11, "the rest": 2}, "shares_within_0.3_eV_of_the_conduction_band_bottom_percent": {"O 2p": 3, "Ti 3d": 1, "the rest": 96}, "shares_of_the_highest_filled_state_percent": {"Ti 3d": 86, "O 2p": 12, "the rest": 2}, "shares_of_the_lowest_empty_state_percent": {"the rest": 100}, "other_spins_edge_below_the_valence_band_top_eV": 3.99, "other_spins_edge_above_the_conduction_band_bottom_eV": 0.04, "top_and_bottom_have_opposite_spins": false}, "structure": {"cell": {"a": 8.468, "c": 8.489}, "sites": [["Ca", "1a", 0, 0, 0], ["Mg", "1b", 0, 0, 0.5], ["Mg", "1d", 0.5, 0.5, 0.5], ["Mg", "2e", 0, 0.5, 0.5], ["Mg", "2f", 0, 0.5, 0], ["Mg", "4j", 0.2509, 0.2509, 0], ["Mg", "4k", 0.2503, 0.2503, 0.5], ["Mg", "8s", 0.2532, 0, 0.2535], ["Mg", "8t", 0.2502, 0.5, 0.2517], ["Ti", "1c", 0.5, 0.5, 0], ["O", "2g", 0, 0, 0.2625], ["O", "2h", 0.5, 0.5, 0.261], ["O", "4i", 0, 0.5, 0.2527], ["O", "4l", 0.2621, 0, 0], ["O", "4m", 0.2517, 0, 0.5], ["O", "4n", 0.2469, 0.5, 0], ["O", "4o", 0.2488, 0.5, 0.5], ["O", "8r", 0.2499, 0.2499, 0.2496]], "relaxed_in": "r²SCAN+U (U = 1.4 eV on Ti)", "starting_structure": "a calculated one from the Materials Project"}, "ground_state": {"method": "r²SCAN+U", "program": "our DFT code", "energy_above_hull_meV_per_atom": 32, "magnetic_order": "ferromagnetic", "kind_of_order_is_decided_in_this_method": false}, "notes_on_the_results": {"notes": ["The rest of the states lies in shells that aren't named, such as most elements' outer s, or in no orbital, as between the atoms. At the conduction-band bottom it is so large that the named shells are a poor description. Most metals' empty p shells aren't projected on, so their neighbours' counts and shares take in part of that weight.", "The remaining notes are on the crystal's structure and ground state.", "The lowest calculated mixture of competing phases rests on the fitted energy of Ti, with which that metal's compounds are usually off by 0.1 eV for each of its atoms, and seldom by over 0.3. Alloys and other metal-rich compounds of Ti are left out in r²SCAN+U, and one of them might lower the mixture.", "The magnetic order is undecided, since the lowest states are too close to rank with confidence. The spins lie 8.5 Å or more apart and hardly couple, so they would be paramagnetic at all but the lowest temperatures.", "The electrons with a U may settle in several states, and this is the lowest that a search found in this cell."]}, "run_times": {"this_property": ["Our DFT code, r²SCAN+U single point with density of states, 2 runs (64 atoms, 3×3×3 k-mesh, 7×7×7 k-mesh for the density of states, spin-polarised): 3.7 to 5.1 min each on 16 vCPUs (Intel Xeon).", "Of these, the runs added for the analysis of the shells (methods run: r²SCAN+U) used 59 vCPU-minutes.", "Of these, the runs added for the analysis of the band edges (methods run: r²SCAN+U) used 82 vCPU-minutes.", "A calculation may also rest on runs that weren't added for it."]}}